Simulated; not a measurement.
{"formula": "TiIr", "space_group": "Pm-3m", "property": "surface energy and work function", "of": {"face": "(1 1 1)", "terminations": ["Ir, with Ti at 0.90 Å beneath it as cut", "Ti, with Ir at 0.90 Å beneath it as cut"]}, "method": {"name": "r²SCAN on a slab", "program": "dft", "known_error": "In our r²SCAN tests on four faces of Fe and Ni, work functions were 0.25 to 1.0 eV too low, and Fe's mean surface energy matched measurement; other magnets' are untested."}, "notes": ["The slab was started in the crystal's magnetic order, and no other was tried at the face.", "The surface stress is rough: in our test on one face of a metal, it went from 0.8 to 1.9 N/m with the mesh and the thickness.", "The moments are sizes, for each element's outermost atoms, however deep those lie. Each is within a sphere whose radius is about 0.4 of its atom's shortest bond, so a change in that bond at the face changes the value by that alone.", "The cut breaks 35.9 Ti–Ir (2.69 Å), 18.0 Ir–Ir (3.11 Å) and 18.0 Ti–Ti (3.11 Å) bonds per nm², for the two new faces together.", "The slab's two sides differ, so its energy and stress are their means, and any pair of numbers is in the order of the terminations.", "The slab is bare and stoichiometric. A learned potential (PET-OMat) chose its cut and starting positions, from which r²SCAN relaxed it, with its middle held. A reconstruction may have been missed, and no other thickness was tried.", "The values leave out spin–orbit coupling.", "The remaining notes are on the crystal's structure and ground state.", "A real form can lie above another if it is made at high pressure or temperature. DFT can also misrank two forms, as r²SCAN puts rutile above anatase, and hcp Co above bcc.", "The magnetic orders were compared without spin–orbit coupling, which is strong on Ir, and can change which is lowest."], "caution": "The crystal's structure or ground state is in some doubt; see the notes after the results.", "structure": {"cell": {"a": 3.106}, "sites": [["Ti", "1a", 0, 0, 0], ["Ir", "1b", 0.5, 0.5, 0.5]], "relaxed_in": "r²SCAN", "starting_structure": "a calculated one from the Materials Project", "slab": {"atoms": 14, "thickness_A": 12.6, "surface_cell": {"a": 4.39, "b": 4.39, "gamma": 60.0}}}, "values": {"mean_surface_energy_J_per_m2": 1.97, "work_function_eV": [4.79, 2.78], "mean_tensile_surface_stress_averaged_over_directions_N_per_m": 2.1, "outer_atoms_move_out_from_slab_middle_A": [{"Ir": -0.31}, {"Ti": -0.2}], "moment_within_spheres_of_topmost_atoms_μB": [{"Ir": 0.01}, {"Ir": 0.06}], "their_moment_within_spheres_in_the_crystal_μB": [{"Ir": 0.46}, {"Ir": 0.46}]}, "ground_state": {"method": "r²SCAN", "program": "dft", "energy_above_hull_meV_per_atom": 112, "magnetic_order": "ferromagnetic"}, "notes_on_the_results": {"notes": ["Another cut of this face gives 1.67 J/m².", "Another cut of this face gives 1.81 J/m².", "The remaining notes are on the crystal's structure and ground state.", "The crystal lies 112 meV per atom above another structure of this formula, one from OQMD in space group Cmmm.", "DFT often gives a metal weak moments that the real one lacks, so this one's may not be real."]}, "run_times": {"this_property": ["The learned potential PET-OMat, first guess at the structure, which DFT may not use (2 atoms): 8 s on 4 vCPUs (AMD EPYC).", "The learned potential PET-OMat, screening and relaxations of candidate slabs, 3 runs (at most 96 atoms): from 24 s (1 face) to 66 s (7 faces) on 16 vCPUs (AMD EPYC), summing to 2.0 min.", "r²SCAN relaxation in a fixed cell, 11 runs (spin-polarised, cell with vacuum): from 31 s (14 atoms, 108 k-points, 5 steps) to 3.8 min (28 atoms, 45 k-points, 9 steps) on 16 vCPUs, summing to 14 min.", "r²SCAN single point, 6 runs (cell with vacuum): from 34 s (14 atoms, 169 k-points, spin-polarised) to 61 s (20 atoms, 169 k-points, spin-polarised) on 16 vCPUs, summing to 4.7 min.", "r²SCAN single point, 5 runs: from 23 s (4 atoms, 3,549 k-points, spin-polarised) to 2.9 min (4 atoms, 3,848 k-points, spin-polarised) on 4 vCPUs, summing to 6.3 min.", "Together these used 6.1 vCPU-hours.", "These runs were for 6 cuts of its faces together."]}}